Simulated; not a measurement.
{"formula": "Bi2(SO4)(TeO3)2", "space_group": "C2/c", "property": "Seebeck coefficient against doping and temperature", "of": {"carriers": "holes"}, "method": {"name": "Boltzmann equation at a constant relaxation time, on r²SCAN's bands with spin–orbit coupling", "program": "The DFT code and BoltzTraP2 26.3.1", "known_error": "In our only tests with gaps over 1 eV in r²SCAN, on three oxides and TiCoSb, whose gaps reach 2.2 eV, it fell short of all 14 measured coefficients, typically by a third."}, "notes": ["BoltzTraP2 interpolated the bands from 112 k-points that symmetry leaves distinct, and misses further points near the edges by about 2 meV.", "Each mass is that of one parabolic band with as many holes and the same conductivity or Seebeck coefficient.", "The values without an axis are for grains of all orientations side by side. In so low a symmetry the axes are the conductivity's principal ones, which are found anew at each doping and temperature.", "While one sign of carrier conducts, the coefficient depends on how the relaxation time changes with energy, and not on its length. The second set of values has scattering in proportion to the density of states, which in doped crystals missed measurements by more, nearly always falling short, and sometimes had the wrong sign.", "Doping only moves the Fermi level in the static crystal's bands, which is crude at 10²¹ per cm³. Phonon drag and polarons are left out, and whether the crystal can be so doped or so heated isn't calculated.", "The remaining notes are on the crystal's structure and ground state.", "With spin–orbit coupling a gap in r²SCAN is usually too narrow, so it needn't be nearer the real one than the gap without."], "caution": "Some of these results are doubtful; see the notes after them.", "values": {"net_doping_per_cm3": [1e+18, 1e+19, 1e+20, 1e+21], "seebeck_coefficient_microvolt_per_K": {"300 K": [696, 498, 307, 146], "600 K": [808, 610, 412, 222], "900 K": [856, 658, 460, 264]}, "seebeck_coefficient_with_scattering_by_density_of_states_microvolt_per_K": {"300 K": [581, 383, 190, 35], "600 K": [718, 520, 323, 144], "900 K": [794, 596, 399, 211]}, "seebeck_coefficient_by_axis_microvolt_per_K": {"best conducting": {"300 K": [680, 483, 290, 125], "600 K": [785, 587, 389, 199], "900 K": [842, 643, 445, 252]}, "second": {"300 K": [734, 536, 343, 171], "600 K": [826, 628, 430, 235], "900 K": [866, 668, 470, 273]}, "third": {"300 K": [689, 492, 302, 158], "600 K": [829, 631, 434, 246], "900 K": [867, 669, 470, 273]}}, "conductivity_over_relaxation_time_1e18_per_ohm_m_s": {"300 K": [0.0047, 0.047, 0.45, 3.2], "600 K": [0.0024, 0.024, 0.24, 2.2], "900 K": [0.0019, 0.019, 0.18, 1.7]}, "conductivity_over_relaxation_time_by_axis_1e18_per_ohm_m_s": {"best conducting": {"300 K": [0.0076, 0.075, 0.71, 4.7], "600 K": [0.0033, 0.033, 0.32, 2.8], "900 K": [0.0023, 0.023, 0.23, 2.1]}, "second": {"300 K": [0.0036, 0.036, 0.35, 3.0], "600 K": [0.0023, 0.023, 0.23, 2.1], "900 K": [0.0019, 0.019, 0.19, 1.8]}, "third": {"300 K": [0.0031, 0.031, 0.29, 1.9], "600 K": [0.0017, 0.017, 0.17, 1.6], "900 K": [0.0014, 0.014, 0.14, 1.4]}}, "fermi_level_below_the_valence_band_top_eV": {"300 K": [-0.14, -0.08, -0.02, 0.05], "600 K": [-0.37, -0.25, -0.13, -0.01], "900 K": [-0.61, -0.43, -0.26, -0.07]}, "conductivity_mass_in_electron_masses": {"300 K": [5.9, 6.0, 6.3, 8.8], "600 K": [12, 12, 12, 13], "900 K": [15, 15, 15, 16]}, "seebeck_mass_in_electron_masses": {"300 K": [4.8, 4.8, 5.0, 5.8], "600 K": [5.7, 5.7, 5.7, 5.8], "900 K": [5.5, 5.5, 5.5, 5.5]}, "highest_power_factor_over_relaxation_time_1e10_W_per_m_K2_s": {"300 K": 6.9, "600 K": 11, "900 K": 12}, "doping_at_that_power_factor_per_cm3": {"300 K": 8e+20, "600 K": 1e+21, "900 K": 1e+21}, "seebeck_coefficient_at_that_power_factor_microvolt_per_K": {"300 K": 160, "600 K": 222, "900 K": 264}, "gap_of_these_bands_eV": 3.67}, "structure": {"cell": {"a": 15.829, "b": 7.563, "c": 8.117, "beta": 112.79}, "sites": [["Bi", "8f", 0.1814, 0.1479, 0.1436], ["Te", "8f", 0.1139, 0.4263, 0.4647], ["S", "4e", 0, 0.8979, 0.25], ["O", "8f", 0.0128, 0.214, 0.9083], ["O", "8f", 0.0833, 0.0093, 0.2988], ["O", "8f", 0.1244, 0.3703, 0.2461], ["O", "8f", 0.1957, 0.2665, 0.6218], ["O", "8f", 0.2013, 0.3879, 0.0056]], "relaxed_in": "r²SCAN", "starting_structure": "a calculated one from the Materials Cloud three-dimensional crystals database, as copied in the data set Massive Atomic Diversity"}, "ground_state": {"method": "r²SCAN", "program": "dft", "energy_above_hull_meV_per_atom": 0, "magnetic_order": "none"}, "notes_on_the_results": {"notes": ["The holes are so heavy that they may hop rather than move in bands, which the calculation assumes.", "The bands have a gap of 3.67 eV, against a gap of 4.05 eV without spin–orbit coupling.", "Within 0.3 eV of their top, the valence bands have maxima at Γ (one valley), at the zone-boundary point k = (0.5, 0.5, 0) (one valley, 0.10 eV lower), at the zone-boundary point k = (0.5, 0.5, 0) (one valley, 0.13 eV lower), at Γ (one valley, 0.14 eV lower) and further off at other points. Here k is in the reciprocal axes of the conventional cell. Valleys with a barrier of under 15 meV between them count as one.", "The highest power factor is sought among the dopings of 10¹⁷ to 10²¹ per cm³ that give the coefficient the carriers' own sign, and leave the Fermi level within 0.5 eV of the gap. At 600 and 900 K it is still rising at one of those limits.", "The remaining notes are on the crystal's structure and ground state.", "Without spin–orbit coupling, a wide gap in r²SCAN of an oxide of Bi is typically within about 10% of the measured edge of absorption."]}, "run_times": {"this_property": ["r²SCAN+SOC single point with band energies, 3 runs (30 atoms, 3×3×3 k-mesh): from 22 s (bands at 5 k-points) to 1.9 min (bands at 111 k-points) on 16 vCPUs (AMD EPYC), summing to 2.9 min.", "BoltzTraP2, band interpolation and Boltzmann transport (30 atoms, 23 bands, 112 irreducible k-points): 6 s on 4 vCPUs (Intel Xeon).", "BoltzTraP2, band interpolation and search for valleys (30 atoms, 23 bands, 112 irreducible k-points): 3 s on 4 vCPUs (Intel Xeon).", "Together these used 47 vCPU-minutes."]}}